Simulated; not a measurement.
{"formula": "K3Tl3SnO8", "space_group": "R-3m", "property": "Bader charges", "method": {"name": "r²SCAN, with Bader's analysis of the density", "program": "our DFT code", "known_error": "In our tests on over 100 crystals, our DFT code's and VASP's mean charges of an element differed by 0.01 e in the median, and by about 0.3 e at most, in perchlorates, where our DFT code's match a calculation with all the electrons."}, "notes": ["Sites are numbered by element in the order of the structure's list, and are given only where an element's atoms differ by 0.05 e or more.", "A Bader charge is not an oxidation state: in a salt it's usually smaller, and in an alloy it also counts how the atoms share the space.", "Our own script averages the atoms' charges, and gives any maximum of the density on a bond between two like atoms of a non-metal or metalloid to those atoms.", "The values leave out spin–orbit coupling.", "The remaining notes are on the crystal's structure and ground state.", "The gap of an oxide of Zn, Cd, In or tetravalent Sn in r²SCAN is often half the real one."], "structure": {"cell": {"a": 6.73, "c": 18.758}, "sites": [["K", "9d", 0.5, 0, 0.5], ["Tl", "9e", 0.5, 0, 0], ["Sn", "3a", 0, 0, 0], ["O", "6c", 0, 0, 0.2702], ["O", "18h", 0.1523, 0.8477, 0.0604]], "relaxed_in": "r²SCAN", "starting_structure": "a calculated one from the Alexandria database"}, "values": {"mean_charges_e": {"K": 0.84, "Tl": 1.54, "Sn": 2.45, "O": -1.2}, "charges_of_unlike_sites_e": {"O1": -1.14, "O2": -1.22}, "mean_basin_volumes_Å3": {"K": 18.8, "Tl": 16.6, "Sn": 10.4, "O": 15.1}}, "ground_state": {"method": "r²SCAN", "program": "our DFT code", "energy_above_hull_meV_per_atom": 1, "magnetic_order": "none"}, "notes_on_the_results": {"notes": ["The basins leave out 3% of the cell, where the density is under 0.001 electrons per bohr³."]}, "run_times": {"this_property": ["Our DFT code, r²SCAN single point with Bader charges (15 atoms, 196 k-points): 22 s on 4 vCPUs (Intel Xeon)."]}}